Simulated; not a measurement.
{"formula": "LaAuTe2", "space_group": "Pm", "property": "spin–orbit splittings at the band edges", "method": {"name": "r²SCAN with spin–orbit coupling", "program": "dft", "known_error": "In our tests on 11 semiconductors with no atom heavier than tellurium, r²SCAN's split-off energies were typically 5% under the measured ones (in Carrier and Wei, arXiv:cond-mat/0403409), while its gaps are usually too narrow, and its spin splittings have had only one test against measurement (Sakano et al., arXiv:1205.3005)."}, "notes": ["The bands, and so the gap, were made self-consistent with spin–orbit coupling, with no atom moved.", "Coordinates of k are in the reciprocal axes of the conventional cell.", "The remaining notes are on the crystal's structure and ground state.", "Without spin–orbit coupling, a narrow gap in r²SCAN+rVV10 of a compound of Sb, Te, Hg or Tl can be too wide as well as too narrow."], "values": {"r²SCAN_gap_without_the_coupling_eV": 0.33, "r²SCAN_gap_with_the_coupling_eV": 0.28, "valence_top_at": "near k = (0, 0.42, 0.5)", "conduction_bottom_at": "near k = (0.48, 0.5, −0.16)", "valence_spin_splitting_meV": 69, "valence_spin_splitting_coefficient_α_eV_Å": 0.45, "conduction_spin_splitting_meV": 120, "conduction_spin_splitting_coefficient_α_eV_Å": 0.52}, "structure": {"cell": {"a": 4.2, "b": 4.582, "c": 6.6, "beta": 107.2}, "sites": [["La", "1a", 0, 0, 0], ["Au", "1b", 0.404, 0.5, 0.7695], ["Te", "1a", 0.2533, 0, 0.5608], ["Te", "1b", 0.5957, 0.5, 0.1953]], "relaxed_in": "r²SCAN+rVV10", "starting_structure": "a calculated one from the Alexandria database"}, "ground_state": {"method": "r²SCAN+rVV10", "program": "dft", "energy_above_hull_meV_per_atom": 129, "magnetic_order": "none"}, "notes_on_the_results": {"notes": ["Without the coupling, neither edge is a threefold level that lies clear of the other bands, so no split-off energy is given.", "Spins at the valence edge: the band's two branches lie 69 meV apart. The edge lies 0.114 Å⁻¹ from the zone-boundary point k = (0, 0.5, 0.5), where time reversal makes them meet, and 24 meV higher than the band there. Near that point they part by 2αk, with a linear coefficient α of 0.45 eV Å along [1 0 −1], 0.36 along [0 1 0], and next to nothing at right angles to both. The spins mix Rashba's pattern with Dresselhaus's. Their component along any one axis makes up at most 62% of their squared length, with each direction of k weighted by its splitting squared. Rashba's pattern makes up 27% of the spins' squared length, with the same weights.", "Spins at the conduction edge: the band's two branches lie 120 meV apart. The edge lies 0.168 Å⁻¹ from the zone-boundary point k = (0.5, 0.5, 0), where time reversal makes them meet, and 61 meV lower than the band there. Near that point they part by 2αk, with a linear coefficient α of 0.52 eV Å roughly along [2 0 1], 0.12 along [0 1 0], and next to nothing at right angles to both. The spins keep mostly to one axis, along [0 1 0]. Their component along it makes up 95% of their squared length, with each direction of k weighted by its splitting squared. Rashba's pattern makes up 46% of the spins' squared length, with the same weights.", "The remaining notes are on the crystal's structure and ground state.", "Another structure of this formula, one from OQMD in space group Pbcm, lies 104 meV per atom below the crystal."]}, "run_times": {"this_property": ["r²SCAN single point, 2 runs (4 atoms): 9 s (72 k-points) and 22 s (324 k-points) on 4 vCPUs (Intel Xeon).", "r²SCAN single point with band energies, 5 runs (4 atoms, 200 k-points): from 13 s (bands at 10 k-points) to 32 s (bands at 277 k-points) on 4 vCPUs (Intel Xeon), summing to 1.7 min.", "r²SCAN+SOC single point with band energies (4 atoms, 120 k-points, with a search for the band edges over many further k-points): 22 s on 16 vCPUs (Intel Xeon).", "Together these used 15 vCPU-minutes."]}}